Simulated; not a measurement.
{"formula": "C14H16N2O4", "space_group": "Pc", "property": "relaxed structure and formation energy", "method": {"name": "r²SCAN+rVV10", "program": "dft", "known_error": "On molecular and organic crystals with hydrogen in our tests, none with a Hubbard U, it put 14 formation energies 0.1 eV per atom below their measured enthalpies, and made volumes 5% too small, on average. Its competing phases and elements may have used any of our builds. Put on one zero, their energies agreed within 0.13 meV per atom in nine of ten, but about one magnetic run in fifty ended in another state."}, "notes": ["The hull is built from a list of measured and predicted phases of these elements, in the same method. Most of those were relaxed by a learned potential and then loosely by DFT, which in a few left the potential's cell as it was.", "The formation energy leaves out zero-point energy, which matters with so much hydrogen.", "The cohesive energy is relative to free atoms, and not to free molecules.", "An organic compound can lie far above the hull and still keep, since its bonds change only over high barriers.", "The groups are judged by their atoms' distances, and leave out bonds to metals.", "A label such as C1 counts that element's sites, in the structure's order.", "The formation energy is relative to graphite, H₂ molecules, O₂ molecules and N₂ molecules.", "Our list of phases has no other structure of this formula, so none was compared.", "In a crystal of molecules, the gap in r²SCAN+rVV10 was typically 35 to 45% narrower than by G₀W₀ in our tests."], "caution": "Some of these results are doubtful; see the notes after them.", "structure": {"cell": {"a": 3.651, "b": 8.222, "c": 21.582, "beta": 97.15}, "sites": [["C", "2a", 0, -0.008, 0], ["C", "2a", 0.0396, 0.1587, 0.9901], ["C", "2a", 0.0773, 0.3643, 0.146], ["C", "2a", 0.0453, 0.1149, 0.4519], ["C", "2a", 0.1085, 0.244, 0.1021], ["C", "2a", 0.1242, 0.2097, 0.9317], ["C", "2a", 0.165, 0.094, 0.8866], ["C", "2a", 0.4355, 0.405, 0.3418], ["C", "2a", 0.5825, 0.4745, 0.7991], ["C", "2a", 0.7443, 0.0215, 0.2289], ["C", "2a", 0.7476, 0.1165, 0.6836], ["C", "2a", 0.8269, 0.4555, 0.5711], ["C", "2a", 0.8538, 0.4332, 0.0238], ["C", "2a", 0.9987, 0.2791, 0.0392], ["H", "2a", 0.0199, 0.2454, 0.4573], ["H", "2a", 0.1698, 0.3371, 0.9222], ["H", "2a", 0.1659, 0.3425, 0.1953], ["H", "2a", 0.2327, 0.1297, 0.8409], ["H", "2a", 0.2273, 0.1264, 0.1158], ["H", "2a", 0.226, 0.1902, 0.3473], ["H", "2a", 0.3533, 0.4044, 0.7749], ["H", "2a", 0.5809, 0.1228, 0.2086], ["H", "2a", 0.636, 0.0197, 0.7711], ["H", "2a", 0.721, 0.4649, 0.2637], ["H", "2a", 0.7686, 0.3897, 0.8258], ["H", "2a", 0.7106, 0.335, 0.5619], ["H", "2a", 0.7557, 0.4657, 0.976], ["H", "2a", 1.0248, 0.0636, 0.2433], ["H", "2a", 0.9309, 0.3384, 0.6767], ["H", "2a", 0.9311, 0.0535, 0.5442], ["O", "2a", 0.3166, 0.2689, 0.314], ["O", "2a", 0.4172, 0.4316, 0.3972], ["O", "2a", 0.5943, 0.1123, 0.63], ["O", "2a", 0.9366, 0.2426, 0.7083], ["N", "2a", 0.1261, 0.0653, 0.3961], ["N", "2a", 0.9397, 0.488, 0.6312]], "relaxed_in": "r²SCAN+rVV10", "before_relaxation": {"source": "a measured one from the Crystallography Open Database", "space_group": "Pc", "cell": {"a": 3.893, "b": 8.181, "c": 22.563, "beta": 98.46}, "sites": [["C", "2a", 0, 0.0031, 0], ["C", "2a", 0.0154, 0.1695, 0.991], ["C", "2a", 0.0383, 0.3706, 0.1408], ["C", "2a", 0.0459, 0.1022, 0.4542], ["C", "2a", 0.0746, 0.2538, 0.0981], ["C", "2a", 0.0765, 0.2207, 0.9349], ["C", "2a", 0.1201, 0.1071, 0.8926], ["C", "2a", 0.3977, 0.3981, 0.3433], ["C", "2a", 0.5077, 0.4851, 0.7998], ["C", "2a", 0.6249, 0.0081, 0.2299], ["C", "2a", 0.674, 0.1183, 0.6842], ["C", "2a", 0.7959, 0.4506, 0.57], ["C", "2a", 0.8247, 0.4422, 0.0247], ["C", "2a", 0.972, 0.2891, 0.0385], ["H", "2a", 0.0324, 0.2139, 0.4611], ["H", "2a", 0.0876, 0.3316, 0.9263], ["H", "2a", 0.1126, 0.3449, 0.1807], ["H", "2a", 0.1611, 0.1441, 0.8553], ["H", "2a", 0.1678, 0.152, 0.1095], ["H", "2a", 0.1994, 0.2053, 0.3453], ["H", "2a", 0.3066, 0.434, 0.7777], ["H", "2a", 0.4741, 0.0926, 0.2116], ["H", "2a", 0.5232, 0.0415, 0.7617], ["H", "2a", 0.6333, 0.4577, 0.2726], ["H", "2a", 0.6545, 0.4032, 0.8208], ["H", "2a", 0.6954, 0.3493, 0.5601], ["H", "2a", 0.747, 0.4709, 0.9852], ["H", "2a", 0.8458, 0.0545, 0.2458], ["H", "2a", 0.8602, 0.3136, 0.6815], ["H", "2a", 0.959, 0.0378, 0.5368], ["O", "2a", 0.2558, 0.2646, 0.319], ["O", "2a", 0.4269, 0.4214, 0.3964], ["O", "2a", 0.572, 0.1033, 0.632], ["O", "2a", 0.8455, 0.2455, 0.7077], ["N", "2a", 0.1078, 0.0532, 0.4012], ["N", "2a", 0.9035, 0.4824, 0.6281]]}}, "values": {"formation_energy_eV_per_atom": -0.294, "energy_above_hull_meV_per_atom": 164, "cohesive_energy_eV_per_atom": 4.91, "band_gap_eV": 3.27, "gap_is_direct": false, "least_direct_gap_eV": 3.34, "density_g_per_cm3": 1.43, "volume_Å3_per_atom": 8.93, "magnetic_order": "none", "covalent_groups_of_non_metals_per_formula_unit": {"C10H8N2": 1, "C2H4O2": 2}, "dimensions_of_bonding": 0, "is_polar": true, "nearest_neighbours_Å": {"H–O": 1.04, "C–H": 1.08, "C–O": 1.22, "C–N": 1.34, "C–C": 1.38}, "neighbours": {"C1, C5, C6 and C13": "1 H at 1.08 to 1.09 Å and 2 C at 1.38 to 1.40 Å (C–C–C 119°)", "C2 and C14": "3 C at 1.40 to 1.47 Å", "C3, C4, C7 and C12": "1 H at 1.08 to 1.09 Å, 1 N at 1.34 Å and 1 C at 1.38 to 1.39 Å (N–C–C 123°)", "C8 and C11": "2 O at 1.22 to 1.32 Å (123 to 124° apart) and 1 C at 1.50 Å", "C9 and C10": "3 H at 1.09 Å and 1 C at 1.50 Å", "H1, H2, H3, H4, H5, H7, H8, H9, H10, H11, H12, H13, H14 and H16": "1 C at 1.08 to 1.09 Å", "H6 and H15": "1 O at 1.04 to 1.05 Å, facing 1 N at 1.55 to 1.58 Å (O–H···N 175 to 177°)", "O1 and O4": "1 H at 1.04 to 1.05 Å and 1 C at 1.32 Å", "O2 and O3": "1 C at 1.22 Å", "N1 and N2": "2 C at 1.34 Å (118° apart)"}, "lowest_mixture_of_other_formulas": [{"formula": "NH3·H2O", "space_group": "Pbca", "share_of_atoms": 0.389, "formation_energy_eV_per_atom": -0.675}, {"formula": "C", "share_of_atoms": 0.375}, {"formula": "H2O", "space_group": "R-3", "share_of_atoms": 0.167, "formation_energy_eV_per_atom": -1.067, "structure_is_from": "the Materials Project"}, {"formula": "CH4", "space_group": "I-43m", "share_of_atoms": 0.069, "formation_energy_eV_per_atom": -0.258, "structure_is_from": "the Materials Project"}], "energy_above_that_mixture_meV_per_atom": 164}, "measured": ["The calculation began from the structure of COD 2217009 (Acta Crystallographica E, 2008, doi:10.1107/S1600536807062319)."], "notes_on_the_results": {"notes": ["DFT reaches this structure both by itself and after a learned potential has taken the relaxation's first steps. No distortion of lower symmetry was looked for, except any that an order of spins or orbitals brings, so the crystal may be unstable against one.", "The crystal's relaxation moved far from the starting structure.", "Its volume ends 10% smaller and its cell's a ends 6% shorter than in the measured structure from which it began. The calculation leaves out thermal and zero-point expansion.", "The strongest bonds, judged by their lengths, form separate C₁₀H₈N₂ and C₂H₄O₂ groups, and the shortest contact between those is H–N at 1.55 Å. Between atoms other than H it is O–N at 2.60 Å.", "No moments survive from a start with parallel spins.", "The band gap is indirect, from Γ to the zone-boundary point k = (0.5, 0, 0). The least direct gap lies at the zone-boundary point k = (0.5, 0, 0). Here k is in the reciprocal axes of the conventional cell."]}, "run_times": {"relaxation_and_ground_state": ["The learned potential PET-MAD, first guess at the structure, which DFT may not use (72 atoms): 49 s on 4 vCPUs (AMD EPYC).", "r²SCAN+rVV10 single point, 2 runs (72 atoms, 18 k-points, spin-polarised): 21 s each on 16 vCPUs (AMD EPYC).", "r²SCAN+rVV10 relaxation, 5 runs (72 atoms): from 13 s (12 k-points, 2 steps) to 52 s (18 k-points, 14 steps) on 16 vCPUs (AMD EPYC), summing to 2.4 min.", "r²SCAN+rVV10 single point with band energies, 3 runs (72 atoms, 20 k-points): from 24 s (bands at 17 k-points) to 35 s (bands at 52 k-points) on 16 vCPUs, summing to 83 s.", "Together these used 76 vCPU-minutes."]}}